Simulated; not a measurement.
{"formula": "Mg3Rh2Zn", "space_group": "Cmmm", "property": "relaxed structure and formation energy", "method": {"name": "r²SCAN", "program": "dft", "known_error": "On alloys and other crystals with few anions or none in our tests, it missed measured formation enthalpies by 0.05 eV per atom and volumes by 1.5% on average. Its competing phases and elements may have used any of our builds. Put on one zero, their energies agreed within 0.13 meV per atom in nine of ten, but about one magnetic run in fifty ended in another state."}, "notes": ["The hull is built from a list of measured and predicted phases of these elements, in the same method. Most of those were relaxed by a learned potential and then loosely by DFT, which in a few left the potential's cell as it was.", "In our tests the cohesive energies of 22 transition metals missed by 0.4 eV per atom on average, and a compound carries its elements' errors in proportion.", "The states at the Fermi level are averaged over about 0.1 eV.", "A label such as Mg1 counts that element's sites, in the structure's order.", "The formation energy is relative to hcp Mg, fcc Rh and hcp Zn.", "Our list of phases has no other structure of this formula, so none was compared."], "caution": "Some of these results are doubtful; see the notes after them.", "structure": {"cell": {"a": 4.335, "b": 13.027, "c": 3.252}, "sites": [["Mg", "2a", 0, 0, 0], ["Mg", "4i", 0, 0.3241, 0], ["Rh", "4j", 0, 0.1582, 0.5], ["Zn", "2c", 0.5, 0, 0.5]], "relaxed_in": "r²SCAN", "before_relaxation": {"source": "a calculated one from the Alexandria database", "space_group": "Cmmm", "cell": {"a": 4.195, "b": 12.41, "c": 3.636}, "sites": [["Mg", "2a", 0, 0, 0], ["Mg", "4i", 0, 0.3248, 0], ["Rh", "4j", 0, 0.1555, 0.5], ["Zn", "2c", 0.5, 0, 0.5]]}}, "values": {"formation_energy_eV_per_atom": -0.408, "energy_above_hull_meV_per_atom": 41, "cohesive_energy_eV_per_atom": 3.32, "band_gap_eV": 0.0, "states_at_fermi_level_per_eV_per_atom": 0.5, "unenhanced_sommerfeld_coefficient_mJ_per_K2_per_mol_of_atoms": 1.19, "density_g_per_cm3": 6.22, "volume_Å3_per_atom": 15.31, "magnetic_order": "none", "dimensions_of_bonding": 3, "is_polar": false, "nearest_neighbours_Å": {"Mg–Rh": 2.63, "Mg–Zn": 2.71}, "neighbours": {"Mg1": "4 Rh at 2.63 Å, 4 Zn at 2.71 Å and 4 Mg at 3.15 Å", "Mg2": "6 Rh (2 at 2.70 and 4 at 2.72 Å), 2 Zn at 2.81 Å and 4 Mg (2 at 2.90 and 2 at 3.15 Å)", "Rh": "8 Mg (2 at 2.63, 2 at 2.70 and 4 at 2.72 Å) and 2 Zn at 2.99 Å", "Zn": "8 Mg (4 at 2.71 and 4 at 2.81 Å), 4 Rh at 2.99 Å and 2 Zn at 3.25 Å"}, "shortest_distances_of_other_pairs_Å": {"Rh–Rh": 3.23}, "lowest_mixture_of_other_formulas": [{"formula": "Mg6Rh5Zn", "space_group": "Immm", "share_of_atoms": 0.5, "formation_energy_eV_per_atom": -0.474, "structure_is_from": "Alexandria"}, {"formula": "Mg2RhZn", "space_group": "Cmcm", "share_of_atoms": 0.5, "formation_energy_eV_per_atom": -0.423, "structure_is_from": "OQMD"}], "energy_above_that_mixture_meV_per_atom": 41}, "notes_on_the_results": {"notes": ["DFT reaches this structure both by itself and after a learned potential has taken the relaxation's first steps. No distortion of lower symmetry was looked for, except any that an order of spins or orbitals brings, so the crystal may be unstable against one.", "In a separate calculation of its elastic constants at 0 K, a strain lowered the structure's energy, so it came out mechanically unstable. These values are for it undistorted.", "No lower state came from starting with parallel or opposed spins."]}, "run_times": {"relaxation_and_ground_state": ["The learned potential PET-MAD, first guess at the structure, which DFT may not use (6 atoms): 14 s on 4 vCPUs (AMD EPYC).", "r²SCAN single point, 13 runs: from 6 s (6 atoms, 384 k-points, light settings) to 18 s (12 atoms, 168 k-points, spin-polarised, light settings) on 4 vCPUs, summing to 2.2 min.", "r²SCAN relaxation, 4 runs (6 atoms): from 8 s (200 k-points, 2 steps) to 14 s (384 k-points, 9 steps) on 4 vCPUs (AMD EPYC), summing to 44 s.", "r²SCAN relaxation (6 atoms, 972 k-points, 5 steps): 7 s on 16 vCPUs (AMD EPYC).", "r²SCAN single point with band energies (6 atoms, 480 k-points, bands at 382 k-points): 7 s on 16 vCPUs (AMD EPYC).", "Together these used 17 vCPU-minutes."]}}